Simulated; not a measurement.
{"formula": "MnCoAs2", "space_group": "Pmc2_1", "property": "orbital make-up of the electronic states", "method": {"name": "r²SCAN, with Löwdin's projections of the states", "program": "our DFT code", "known_error": "In our tests on 61 crystals, our DFT code and VASP agreed within 0.05 eV on a centre and 1 point on a share nine times in ten, but another choice of orbitals often changes a share by 10 to 60% of itself, and typically moves a centre by 0.1 eV, or by 0.3 for an early metal's d and 0.7 for a metal's p."}, "notes": ["Our DFT code projects the states on free atoms' orbitals, made orthogonal by Löwdin's method, and our own script averages over energy, so counts and shares are approximate.", "A shell's centre is the mean energy of the middle 80% of its filled states, over all its element's atoms, and its marks are the means around their 10% and 90% points. Its count includes its share of the bonds, so a formally empty shell has one too.", "Energies are from the Fermi level, and states are counted down to −12 eV, or −17 for As 4s and As 4p. A shell may have gaps between its marks, so its centre is a mean and needn't be a level. Weight in a distant band can pull a mark far out, and the centre too.", "Densities of states are of both spins, and are converged to about 5%, except beside narrow peaks and in dips. Those at the Fermi level are averaged over about 0.1 eV, so beside a steep edge they take in its tail.", "The rest of the states lies in shells that aren't named, such as most elements' outer s, or in no orbital, as between the atoms. Most metals' empty p shells aren't projected on, so their neighbours' counts and shares take in part of that weight.", "The remaining notes are on the crystal's structure and ground state.", "r²SCAN puts the magnetic metals Cr, Fe and Co too low in energy beside many of their compounds, so one that has been made can seem unstable, most of all where that element is among its competing phases.", "r²SCAN can give a metal moments that are too large, or that the real one lacks, and can choose the wrong order."], "values": {"filled_shells": {"Mn 3d": {"electrons_per_atom": 5.7, "centre_eV": -3.04, "lower_mark_eV": -5.0, "upper_mark_eV": -1.0}, "Co 3d": {"electrons_per_atom": 7.9, "centre_eV": -2.1, "lower_mark_eV": -4.3, "upper_mark_eV": -0.7}, "As 4s": {"electrons_per_atom": 1.7, "centre_eV": -11.85, "lower_mark_eV": -13.4, "upper_mark_eV": -7.6}, "As 4p": {"electrons_per_atom": 3.7, "centre_eV": -4.25, "lower_mark_eV": -6.8, "upper_mark_eV": -1.5}}, "states_at_the_fermi_level_per_eV_per_atom": 0.52, "mean_states_per_eV_per_atom_in_ranges_from_the_fermi_level": {"−1.5 to 0 eV": 0.79, "−0.3 to 0 eV": 0.47, "0 to 0.3 eV": 0.5, "0 to 1.5 eV": 0.61}, "shares_at_the_fermi_level_percent": {"Co 3d": 38, "Mn 3d": 29, "As 4p": 24, "As 4s": 4, "the rest": 4}, "states_at_the_fermi_level_per_eV_per_atom_of_its_element": {"Mn 3d": 0.61, "Co 3d": 0.78, "As 4s": 0.04, "As 4p": 0.25}}, "structure": {"cell": {"a": 3.57, "b": 6.181, "c": 5.337}, "sites": [["Mn", "2a", 0, 0.0363, 0], ["Co", "2b", 0.5, 0.4706, 0.0101], ["As", "2a", 0, 0.3471, 0.2889], ["As", "2b", 0.5, 0.1833, 0.7165]], "relaxed_in": "r²SCAN", "starting_structure": "a calculated one from the Open Quantum Materials Database"}, "ground_state": {"method": "r²SCAN", "program": "our DFT code", "energy_above_hull_meV_per_atom": 83, "magnetic_order": "antiferromagnetic"}, "notes_on_the_results": {"notes": ["Within 1.5 eV of the Fermi level the density of states, per eV and atom and averaged over about 0.1 eV, is highest (1.29) at −1.25 eV. Within 1.5 eV of the Fermi level it is lowest (0.43) at −0.30 eV."]}, "run_times": {"this_property": ["Our DFT code, r²SCAN single point with density of states (16 atoms, 250 k-points, 1,152-point k-mesh for the density of states, spin-polarised): 3.7 min on 16 vCPUs (AMD EPYC)."]}}